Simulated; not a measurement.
{"property": "formation energy and charge levels of a defect in a 2D semiconductor or insulator", "host": "monolayer MoTe₂ (2H)", "formula": "MoTe2", "defect": "As on a site of Te", "symbol": "As_Te", "series": ["Atoms on a site of Te, in monolayer MoTe₂, with what is put in changing", "Monolayers with As on the site of an anion, with the host changing"], "method": "Plane-wave PAW DFT in our DFT code, on a free-standing monolayer that repeats only in its plane, with no symmetry and no vibrations. r²SCAN+rVV10 made 68 rough relaxations in a cell of 36 sites at one k-point, from different sites, remade bonds, random moves and net spins, and from the lowest neutral shapes among 120 relaxations in the learned potential PET-MAD and in another. r²SCAN+rVV10 relaxed the lowest few at each charge in the main cell of 108 sites at Γ, and HSE06, which has no dispersion here, relaxed the lowest few of those, and each charge's shape at the next. r²SCAN+rVV10 also tried HSE06's lowest. rev-vdW-DF2 relaxed only r²SCAN+rVV10's lowest, or failing that HSE06's. Each of these three functionals has its own lattice, which is held. Forces were brought under 0.025 eV/Å. The charges from −2 to +2 were tried. The screened hybrid is a single point on HSE06's structure. It is r²SCAN with a share of exact exchange that follows the sheet's calculated screening, from 5% at short range to 100% at long range. Spin–orbit coupling is only in the values that name it, which are single points with any moment along the normal. Each listed charge's lowest state in the main cell was tested by our DFT code's search for lower electronic states. A charged cell is corrected to a lone defect by our own form of the dielectric-slab correction (after Komsa and others, Phys. Rev. X 4, 031044), with r²SCAN+rVV10's static polarisabilities and the far atoms' potentials.", "lab_check_and_known_error": "This kind missed its lab check for levels, sites and ionisation energies, and passed it for the type of doping. The levels were measured by tunnelling in Mo and W dichalcogenides on substrates, while these sheets are free, and are themselves uncertain by 0.1 to 0.35 eV. With spin–orbit shifts added, HSE06's one-electron levels missed 21 measured depths by 0.30 eV on average (14% of the gap, against a mark of 10%), mostly by being shallower, and ordered 87% of clearly different pairs rightly. Its charge transition levels missed 12 by 0.29 eV (15%), the screened hybrid's by 0.27 (14%), and both ordered only 55% rightly. HSE06 had the measured type of doping in 24 of 26 cases, and the site, shape or spin in 10 of 14, some of them measured on thicker crystals, and two hosts' ionisation energies missed by 3% on average. Before doubtful measurements were set aside those were 25 of 29, 10 of 15 and, for three hosts, 6%. No formation energy was checked against a measurement. In r²SCAN+rVV10, and mostly in Mo and W dichalcogenides, a cell about twice as large moved formation energies and levels by 0.02 eV on average (under 1% of the mean energy or gap), though a shallow carrier's can move by 0.2. In that functional VASP repeated 49 formation energies to 0.02 eV on average (0.7% of their mean size), and 99 levels to under 0.01 eV (0.3% of the gap). In 59 cases from across this kind, a search with three times the starts found an HSE06 state that was over 0.1 eV lower (4% of a typical gap) at 10 of 195 charges, by up to 0.85 eV, though at none in a Mo or W dichalcogenide.", "definitions": "A defect counts as named while its guests stay near their sites and no other atom leaves its own by most of a bond. Other defects of the same atoms, such as swaps, weren't searched in full. Charge transition levels are thermodynamic, between the lowest shapes and spins found at each charge, and include the weakly screened energy of charging a sheet in vacuum. Of the band gaps, only the screened hybrid's and G₀W₀'s have that energy too, so a level just beyond another method's edge (a negative depth) can be inside a free sheet's gap. The screened hybrid's depths can be a few tenths of an eV too large, as its gap is mostly wider than G₀W₀'s and lacks spin–orbit coupling. A substrate or a dielectric would narrow the gap, and make donors and acceptors shallower. A carrier spreads over the cell if its mean weight on the outer half of the atoms is over 60% of that on all. A charge that is only such a carrier isn't counted, and a method that doesn't hold a charge has no value for its levels. A defect that is positive at mid-gap acts as a donor, and one that is negative as an acceptor, while a neutral one may still be a deep trap. There two charges are given where a level lies within 0.1 eV, and a neutral defect's spread carrier counts as given up. The screening length is 2π times the in-plane polarisability. One-electron levels are Kohn–Sham eigenvalues above that method's valence band, aligned by the far atoms with no charge correction. They're among the ten bands on either side of the last filled one, less those that spread over the cell. Without spin or spin–orbit coupling each holds two electrons. HSE06's solid reservoirs have r²SCAN+rVV10's cells, which are scaled to its own minimum unless they hold layers, chains or molecules. In a limit that is rich in one of the host's elements, the monolayer sets the other's, and no further compound is considered. A method in which the monolayer is unstable against its elements has no such limits. Heights count from the bent sheet, and nearest atoms are in Å from the defect's middle, with z along the normal. Moments are Hirshfeld's. A small v is a vacancy.", "notes": ["In r²SCAN+rVV10 the level to the charge +2 lies well inside the valence band, and isn't listed.", "At the charge -2, r²SCAN+rVV10 didn't hold a further electron at the defect.", "In the screened hybrid the charge +1 is stable over less than 0.15 eV, which is within the method's error."], "host_values": {"lattice_constants_Å": {"HSE06": [3.512], "r²SCAN+rVV10": [3.54], "rev-vdW-DF2": [3.538]}, "bonds_in_HSE06_Å": {"Mo–Te": [2.7]}, "band_gap_eV": {"HSE06": 1.57, "screened hybrid": 1.9, "r²SCAN+rVV10": 1.17, "rev-vdW-DF2": 1.11, "r²SCAN+rVV10 with spin–orbit coupling": 1.04, "G₀W₀ from r²SCAN, on HSE06's structure": 1.67}, "valence_band_from_the_vacuum_eV": {"HSE06": -5.22, "screened hybrid": -5.4, "r²SCAN+rVV10": -5.08, "rev-vdW-DF2": -5.08, "r²SCAN+rVV10 with spin–orbit coupling": -4.95}, "static_screening_length_in_r²SCAN+rVV10_Å": 67.6, "carriers_trapped_by_the_perfect_sheet": {"about": "In the same cells and methods, the sheet with no defect was searched for a pair of holes or of electrons that traps itself, from joined atoms and broken bonds, and in HSE06 for a single carrier, from a few distortions. A positive depth means that they are lower trapped than in the band, and a negative one that the state is metastable. No barrier to trapping was calculated, and none of this was checked against a measurement.", "states": [{"carriers": "an electron", "structure_in_HSE06": "No bond is made or broken. The largest moment is 0.78 μB, on Mo.", "transition": "(0/-1)", "below_the_conduction_band_eV": {"HSE06": -0.06, "screened hybrid": 0.02}}, {"carriers": "two electrons", "structure_in_HSE06": "No bond is made or broken. The largest moment is 0.80 μB, on Mo.", "transition": "(0/-2)", "below_the_conduction_band_eV": {"HSE06": -0.33, "screened hybrid": -0.24}}]}, "formation_energy_eV_per_formula_unit": {"HSE06": -1.0, "r²SCAN+rVV10": -0.66, "rev-vdW-DF2": -0.53}}, "formation_energy_when_neutral_eV": {"from solid As (R-3m) and solid Te (P3_121)": {"HSE06": 0.98, "r²SCAN+rVV10": 0.92, "rev-vdW-DF2": 0.86}, "on the two limits": "They are lower bounds, since a guest's own compounds with the host's elements may form first, which can raise them by several eV.", "Mo-rich, with As from solid As (R-3m)": {"HSE06": 0.48, "r²SCAN+rVV10": 0.59, "rev-vdW-DF2": 0.6}, "Te-rich, with As from solid As (R-3m)": {"HSE06": 0.98, "r²SCAN+rVV10": 0.92, "rev-vdW-DF2": 0.86}}, "charge_with_the_Fermi_level_at_mid_gap": {"HSE06": "-1", "screened hybrid": "-1", "r²SCAN+rVV10": "-1", "rev-vdW-DF2": "-1"}, "charges_stable_within_the_gap": {"HSE06": [0, -1], "screened hybrid": [1, 0, -1]}, "charge_transition_levels": [{"transition": "(+1/0)", "caution": "Some of these results are doubtful; see the notes after them.", "from_the_vacuum_eV": {"HSE06": -5.28, "screened hybrid": -5.33, "r²SCAN+rVV10": -5.32, "rev-vdW-DF2": -5.36, "r²SCAN+rVV10 with spin–orbit coupling": -5.37}, "above_the_valence_band_eV": {"HSE06": -0.07, "screened hybrid": 0.07, "r²SCAN+rVV10": -0.25, "rev-vdW-DF2": -0.28, "r²SCAN+rVV10 with spin–orbit coupling": -0.42}, "below_the_conduction_band_eV": {"HSE06": 1.64, "screened hybrid": 1.83, "r²SCAN+rVV10": 1.42, "rev-vdW-DF2": 1.39, "r²SCAN+rVV10 with spin–orbit coupling": 1.46}, "notes_on_the_results": {"caution": ["In r²SCAN+rVV10 with spin–orbit coupling a carrier spreads over the cell, unlike in HSE06."]}}, {"transition": "(0/-1)", "caution": "Some of these results are doubtful; see the notes after them.", "from_the_vacuum_eV": {"HSE06": -4.75, "screened hybrid": -4.74, "r²SCAN+rVV10": -4.74, "rev-vdW-DF2": -4.75, "r²SCAN+rVV10 with spin–orbit coupling": -4.65}, "above_the_valence_band_eV": {"HSE06": 0.46, "screened hybrid": 0.66, "r²SCAN+rVV10": 0.34, "rev-vdW-DF2": 0.33, "r²SCAN+rVV10 with spin–orbit coupling": 0.29}, "below_the_conduction_band_eV": {"HSE06": 1.11, "screened hybrid": 1.24, "r²SCAN+rVV10": 0.83, "rev-vdW-DF2": 0.78, "r²SCAN+rVV10 with spin–orbit coupling": 0.74}, "notes_on_the_results": {"caution": ["In r²SCAN+rVV10 with spin–orbit coupling a carrier spreads over the cell, unlike in HSE06."]}}], "agreement_of_the_methods": "HSE06, r²SCAN+rVV10 and rev-vdW-DF2 agree on the sign of the formation energy from the elements, and span 0.12 eV, or 12% of the largest. HSE06, screened hybrid, r²SCAN+rVV10 and rev-vdW-DF2 agree on its charge at mid-gap. From the vacuum, the 4 functionals' (+1/0) levels span 0.08 eV, or 5% of HSE06's gap. From the vacuum, the 4 functionals' (0/-1) levels span 0.01 eV, or 1% of HSE06's gap.", "states": [{"charge": 1, "method": "HSE06", "net_spin_μB": 0, "structure": "One As lies 0.81 Å inwards from a site of Te, with 3 Mo at 2.45 Å and 1 Te at 2.67 Å.", "Bader_charges_e": ["As -0.28"], "one_electron_levels_in_the_gap_eV": {"HSE06": ["0.88: empty, 39% on Mo, 31% on As, 30% on Te", "1.43: empty, 78% on Mo, 21% on Te", "1.52: empty, 62% on Mo, 37% on Te"], "r²SCAN+rVV10 with spin–orbit coupling": ["0.34 (×2): empty"]}, "charge_correction_eV": 0.67, "nearest_atoms": ["As 0.00 0.00 0.95", "Mo 0.00 -2.23 -0.06", "Mo -1.94 1.12 -0.06", "Mo 1.94 1.12 -0.06", "Te 0.00 0.00 -1.71", "Te 1.76 -3.05 1.80", "Te -1.76 -3.05 1.80", "Te 3.52 0.00 1.80", "Te 1.76 3.05 1.80", "Te -3.52 0.00 1.80", "Te -1.76 3.05 1.80", "Mo 0.00 3.96 -0.03", "Mo -3.43 -1.98 -0.03", "Mo 3.43 -1.98 -0.03"], "next_states_found": [{"higher_by_eV": {"HSE06": 0.07}, "net_spin_μB": 2, "structure": "One As lies 0.10 Å inwards from a site of Te, with 3 Mo at 2.56 Å."}]}, {"charge": 0, "method": "HSE06", "net_spin_μB": 1, "structure": "One As lies 0.41 Å inwards from a site of Te, with 3 Mo at 2.48 Å.", "largest_moments_μB": ["As 0.40", "Mo 0.10", "Mo 0.10", "Mo 0.10", "Mo 0.05", "Mo 0.05", "Mo 0.05"], "Bader_charges_e": ["As -0.39"], "one_electron_levels_in_the_gap_eV": {"HSE06": ["0.61: down, empty, 41% on Mo, 33% on As, 26% on Te"], "r²SCAN+rVV10 with spin–orbit coupling": []}, "nearest_atoms": ["As 0.00 0.00 1.35", "Mo 0.00 -2.04 -0.05", "Mo -1.77 1.02 -0.05", "Mo 1.77 1.02 -0.05", "Te 0.00 0.00 -1.85", "Te 1.75 -3.02 1.76", "Te -1.74 3.02 1.76", "Te 3.49 0.00 1.76", "Te 1.74 3.02 1.76", "Te -1.75 -3.02 1.76", "Te -3.49 0.00 1.76"]}, {"charge": -1, "method": "HSE06", "net_spin_μB": 0, "structure": "One As lies 0.19 Å inwards from a site of Te, with 3 Mo at 2.55 Å.", "Bader_charges_e": ["As -0.46"], "one_electron_levels_in_the_gap_eV": {"HSE06": [], "r²SCAN+rVV10 with spin–orbit coupling": []}, "charge_correction_eV": 0.66, "nearest_atoms": ["As 0.00 0.00 1.55", "Mo 0.00 -1.96 -0.09", "Mo -1.70 0.98 -0.08", "Mo 1.70 0.98 -0.08", "Te -1.73 2.98 1.73", "Te 1.72 -2.98 1.73", "Te 1.73 2.98 1.73", "Te -1.72 -2.98 1.73", "Te -3.45 0.00 1.73", "Te 3.45 0.00 1.73", "Te 0.00 0.00 -1.94"]}], "lowest_neutral_shapes_of_the_search": [{"method": "r²SCAN+rVV10, roughly, in the small cell", "above_the_lowest_eV": 0.0, "net_spin_μB": 1, "structure": "One As lies 0.36 Å inwards from a site of Te, with 3 Mo at 2.49 Å."}, {"method": "r²SCAN+rVV10, roughly, in the small cell", "above_the_lowest_eV": 1.92, "net_spin_μB": 1, "structure": "One Mo lies in the sheet's middle plane, in a hollow, with 2 Mo at 2.63 Å and 6 Te at 2.69 (×4), 2.87 and 2.89 Å. One As lies 0.66 Å inwards from a site of Te, with 2 Mo at 2.55 Å and 1 Te at 2.60 Å. A site of Mo is empty, and around it Te–Te is 3.56 (×2), 3.60 (×2), 3.78 and 3.85 Å, against 3.54 and 3.59 Å in the perfect sheet. Those two sites are 2.72 Å apart."}], "run_times": ["r²SCAN+rVV10 single point in our DFT code (36 atoms): 14 s on 4 vCPUs (AMD EPYC).", "r²SCAN+rVV10 rough relaxations of the search, up to eight in turn, in our DFT code, 19 runs (36 atoms): 37 to 1,966 s each on 4 vCPUs (AMD EPYC, Intel Xeon).", "relaxations with a learned potential, and not DFT (36 atoms): 9 s on one shared H100.", "relaxations with the learned potential PET-MAD, and not DFT (36 atoms): 55 s on 16 vCPUs (AMD EPYC).", "r²SCAN+rVV10 single point in our DFT code, 5 runs (108 atoms): 43 to 153 s each on 16 vCPUs (AMD EPYC).", "r²SCAN+rVV10 relaxation in our DFT code, 9 runs (108 atoms): 100 to 702 s each on 16 vCPUs (AMD EPYC, Intel Xeon).", "HSE06 single point in our DFT code (108 atoms): 14 s on one H100.", "HSE06 relaxation in our DFT code, 3 runs (108 atoms): 184 to 815 s each on 16 vCPUs (AMD EPYC).", "HSE06 relaxation in our DFT code, 3 runs (108 atoms): 19 to 32 s each on one H200.", "HSE06 search for a lower electronic state in our DFT code, 3 runs (108 atoms): 50 to 77 s each on one H200.", "HSE06 search for a lower electronic state in our DFT code (108 atoms): 57 s on one H100.", "r²SCAN+rVV10 search for a lower electronic state in our DFT code, 3 runs (108 atoms): 540 to 766 s each on 16 vCPUs (AMD EPYC).", "screened hybrid single point in our DFT code (108 atoms): 31 s on one H200.", "screened hybrid single point with a search for a lower electronic state in our DFT code (108 atoms): 59 s on one H100.", "rev-vdW-DF2 single point in our DFT code (108 atoms): 26 s on 16 vCPUs (AMD EPYC).", "rev-vdW-DF2 relaxation with a search for a lower electronic state in our DFT code, 3 runs (108 atoms): 88 to 404 s each on 16 vCPUs (AMD EPYC).", "r²SCAN+rVV10 spin–orbit single point in our DFT code (108 atoms): 15 s on one H200.", "r²SCAN+rVV10 spin–orbit single point with a search for a lower electronic state in our DFT code, 3 runs (108 atoms): 22 to 52 s each on one H200.", "screened hybrid single point with a search for a lower electronic state in our DFT code, 2 runs (108 atoms): 58 to 129 s each on one H200."]}